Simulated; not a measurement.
{"formula": "Ba8Bi4O17", "space_group": "P1", "property": "point defect", "of": {"defect": "Bi vacancy", "site": ["Bi", "1a", 0.9259, 0.4489, 0.8368]}, "method": {"name": "r²SCAN supercell at one k-point, searched from several starting structures in PBEsol, corrected for its size, and set against HSE06's band edges", "program": "VASP 6.6.1, with our DFT code for the band edges and the permittivity, and pydefect 0.10.1 for the correction", "known_error": "This sort of defect wasn't checked systematically, but donors' levels deeper than 0.1 eV were 0.4 eV from measured ones on average, and anion vacancies' 0.6 eV; formation energies were 0.5 eV off for Schottky and Frenkel pairs, nearly all in halides, and a like calculation of neutral oxygen vacancies was 0.8 eV off."}, "notes": ["Charges from +3 to −3 were calculated, in a supercell of 116 atoms whose images lie 12.6 Å apart. There, at one mean-value k-point, away from Γ, VASP relaxed 30 defect structures with PBEsol, and then, with r²SCAN, the best at each charge that the defect held. A relaxation stops, often at its first step in the second functional, once it is predicted to gain under 4 meV more in the first or 8 meV in the second, and that gain is counted. One that runs out of steps may have up to 50 meV left. The size correction (after Kumagai and Oba) uses a static permittivity of 21 to 28 by axis. Of two sites it is on the one that is lowest at a charge of +1, by 1.77 eV in PBEsol. Its other charges were started only there, and on another site its levels may differ. Of the four sites that Bi has, only three were calculated.", "The band edges are HSE06's, by our DFT code, 1.7 eV apart. Aligned by the mean electrostatic potential, HSE06's valence-band top lies 0.34 eV below r²SCAN's, and its conduction-band bottom 0.18 eV above r²SCAN's, whose gap is 1.16 eV with the supercell's settings. These values leave out spin–orbit coupling, which narrows the ground state's gap by 0.06 eV. Unless it is said below, a deep level stays put while those edges move, so its depth changes by that edge's shift.", "Each charge's spin was chosen at a k-point that splits degenerate levels, and in PBEsol unless another came close there, so a higher one may be the true one. Only the nearest neighbours are listed, so longer bonds may be left out.", "The remaining notes are on the crystal's structure and ground state.", "The gap in r²SCAN is typically 20 to 30% too narrow, by our tests."], "caution": "Some of these results are doubtful; see the notes after them.", "values": {"stable_charges": null, "transition_levels": null, "formation_energy_with_fermi_level_at_valence_band_top_eV": null, "formation_energy_with_fermi_level_in_mid_gap_eV": null}, "structure": {"cell": {"a": 6.281, "b": 6.312, "c": 14.055, "alpha": 102.6, "beta": 102.38, "gamma": 90.25}, "sites": [["Ba", "1a", 0, 0, 0], ["Ba", "1a", 0.0845, 0.6147, 0.1698], ["Ba", "1a", 0.1819, 0.2287, 0.321], ["Ba", "1a", 0.3598, 0.3812, 0.6905], ["Ba", "1a", 0.5073, 0.495, 0.0008], ["Ba", "1a", 0.6472, 0.7251, 0.3207], ["Ba", "1a", 0.7621, 0.3086, 0.4933], ["Ba", "1a", 0.8612, 0.9127, 0.6879], ["Bi", "1a", 0.2684, 0.805, 0.5044], ["Bi", "1a", 0.428, 0.9435, 0.8431], ["Bi", "1a", 0.5946, 0.1034, 0.1624], ["Bi", "1a", 0.9259, 0.4489, 0.8368], ["O", "1a", -0.0025, 0.5995, 0.4333], ["O", "1a", 0.0754, 0.0514, 0.5573], ["O", "1a", 0.0698, 0.5409, 0.987], ["O", "1a", 0.13, 0.6917, 0.8062], ["O", "1a", 0.1727, 0.2149, 0.8156], ["O", "1a", 0.3296, 0.9337, 0.1832], ["O", "1a", 0.4195, 0.3858, 0.1864], ["O", "1a", 0.4231, 0.7881, 0.6467], ["O", "1a", 0.4311, 0.0451, -0.0017], ["O", "1a", 0.4246, 0.0112, 0.4426], ["O", "1a", 0.4478, 0.5578, 0.4385], ["O", "1a", 0.6736, 0.6756, 0.8588], ["O", "1a", 0.7157, 0.1924, 0.8548], ["O", "1a", 0.7522, 0.8179, 0.1253], ["O", "1a", 0.7617, 0.1308, 0.3125], ["O", "1a", 0.783, 0.3551, 0.6841], ["O", "1a", 0.8417, 0.2823, 0.1337]], "relaxed_in": "r²SCAN", "starting_structure": "a calculated one from the Alexandria database"}, "ground_state": {"method": "r²SCAN", "program": "our DFT code", "energy_above_hull_meV_per_atom": 12, "magnetic_order": "none"}, "notes_on_the_results": {"notes": ["The defect's levels aren't settled, since at a charge of +3, +1, 0, −1 and −3 the whole cell rearranged. Started from the same rearrangement, the perfect supercell falls by 0.60 eV in PBEsol, so at the search's rough settings the crystal itself isn't stable.", "The study goes on without counting those runs of the defect, so none of the numbers below is settled. That leaves no calculated state at a charge of 0 and −3, though one there may be stable. It may lie far lower, so any formation energy below may be far too high, and any charge beyond those that were calculated is a guess. As the Fermi level rises through the gap, the defect's charge goes from +3 to +2, then −1, then −2. (+3/+2) lies 0.24 eV above the valence-band top and 1.44 eV below the conduction-band bottom. (+2/−1) isn't settled: at a charge of 0, not every starting structure settled in the search for a distortion that traps its hole. The charge of +2 may not be stable at all, since the state at a charge of 0 may lie lower. (−1/−2) lies 0.49 eV above the valence-band top and 1.19 eV below the conduction-band bottom. At a charge of +3 and +2 the hole has a wide orbital made of the band's own states, so that hole's energy is counted from the valence-band top, and moves with it from r²SCAN to HSE06. But one of the defect's orbitals is on the border between those that move with their band edge and those that don't, which leaves its formation energy and its level (−1/−2) unsettled.", "At a charge of +2, with one unpaired electron and 85% of the atoms' spin on one O, its 6 nearest O (at first 2.06 to 2.18 Å away) move by 0.1 to 0.4 Å outwards. At a charge of +3, with two unpaired electrons and 78% of the atoms' spin on two O, its 6 nearest O (at first 2.06 to 2.18 Å away) move by 0.1 to 0.4 Å outwards. At a charge of −1, one O atom nearby moves 1.2 Å, and then has 1 O at 1.49 Å, while 3 other O atoms move 0.8 to 1.1 Å. At a charge of −2, with one unpaired electron and 44% of the atoms' spin on two O and one Bi, one O atom nearby moves 2.2 Å away from the site, and then has 1 O at 1.47 Å, while 2 other O atoms move 1.2 to 1.8 Å.", "Formation energy, not settled: 3.87 eV with the Fermi level in mid-gap (3.77 eV at the valence-band top and 2.19 eV at the conduction-band bottom), with a chemical potential, counted from the element at 0 K, of −2.54 eV for Bi, in equilibrium with solid Ba₂BiO₄ (structure by analogy), solid Ba₄Bi₂O₉ (structure by analogy) and solid BaO from the Materials Project. By these energies the crystal can't form from O₂ at 1000 K and 1 bar (−1.10 eV for O), so, of the growths that its competing phases allow, the one that needs the least of that gas is taken, whether or not it is the best. Under the conditions that favour it least, it costs 0.01 eV more. These energies put the crystal 12 meV per atom above its competing phases of other formulas, which is within the functional's error, so it is taken as level with them, which narrows the chemical potentials' range or fixes them.", "At a charge of +2 the defect can capture an electron from the conduction-band bottom, which frees 1.09 eV. Its luminescence isn't settled, since its level (+2/+1) turns on whether one of its orbitals moves with a band edge, which is in doubt, so these numbers are only for information. The atoms then move, by 6.4 amu^½ Å in mass-weighted distance, and give 0.60 eV to phonons, so the emission peaks at 0.49 eV. Of that relaxation, 0.22 eV is the correction for the cell's size, mostly for the ions' polarisation beyond it. The motion and its forces are only those within the cell. By the forces that set off that motion, the phonons' mean energy is 26 meV, and so the Huang–Rhys factor is 23. That makes the band 0.30 eV wide at half its height in the cold, and 0.43 eV at 300 K. The two states' parabolas cross 0.10 eV up, which is the classical barrier to capture without light. Any error in HSE06's gap passes into these energies. This capture is at the level (+2/+1), 0.60 eV above the valence-band top and 1.09 eV below the conduction-band bottom. That isn't among the levels above, since the state at a charge of +1 misses being stable by 0.25 eV where it comes nearest. In that state, its 6 nearest O (at first 2.06 to 2.18 Å away) move by 0.2 to 0.4 Å outwards.", "At a charge of +3, +1, 0, −1 and −3 at least one starting structure didn't settle, or rearranged the whole cell, and is left out. It didn't settle on every site, so a lower one may have been missed. That near the valence-band top, and at so high a charge, (+3/+2) may not lie in the gap at all, given the error of the correction for the cell's size. Not every starting structure settled in the search for a distortion that traps a hole at a charge of −1, so a lower state at a charge of 0 may have been missed.", "These further numbers aren't settled. States at a charge of +3, +1, 0 and −3 aren't counted, since the whole cell rearranged. If they are counted, then by r²SCAN's own states, at +3, +2, +1, 0, −1, −2 and −3, (+1/−3) lies 0.76 eV above the valence-band top, (0/−1) lies 0.65 eV inside the conduction band, the uncounted state at a charge of +3 misses being stable by 0.54 eV and the uncounted state at a charge of 0 misses being stable by 0.33 eV. A carrier in a wide orbital is counted from its band edge there, and moves with it from r²SCAN to HSE06. The energy of so spread a hole depends on the cell. At its one k-point, the perfect crystal's highest filled level lies 0.16 eV below the valence-band top. A rearranged cell's energy may include the 0.60 eV that the perfect supercell gains too. The formation energy in mid-gap is then 2.15 eV, under the conditions of growth that favour the defect most. At a charge of 0 the search for a trapped hole found one that is bound by 0.61 eV, but its level reached the gap's other edge, where this method can't follow it. The distortion that traps the hole costs 0.48 eV, so that its light would peak at 0.59 eV.", "Another form of this crystal is 2 meV per atom lower, so this one may be unstable to a distortion that this supercell can't hold."]}, "run_times": {"this_property": ["Our DFT code, r²SCAN single point (29 atoms, 24 k-points): 17 s on 16 vCPUs (AMD EPYC).", "Our DFT code, HSE06 single point with band energies (29 atoms, 24 k-points, bands at 4 k-points): 6.8 min on 32 vCPUs (AMD EPYC).", "Our DFT code, r²SCAN single point with band energies (29 atoms, 50 k-points, bands at 4 k-points): 26 s on 16 vCPUs (AMD EPYC).", "Our DFT code, r²SCAN DFPT Γ-point phonons, permittivity and Born charges with their ground state (29 atoms, 32 k-points, further k-points of its own for the field's response): 8.9 min on 16 vCPUs (AMD EPYC).", "pydefect, finite-size charge corrections, 51 runs: 2 to 5 s each on 4 vCPUs, summing to 2.5 min.", "Its runs, timed or not, include those on the perfect crystal, and any on an element, but not those behind its hull of competing phases."]}}